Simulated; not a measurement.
{"property": "core-level binding energies and their shifts (XPS)", "surface": "bare Ru(0001)", "series": ["Core levels after adsorption of compounds of Hf on bare Ru(0001), changing the ligands", "Core levels after adsorption of HfCp2Cl2 on the close-packed faces of bare metals, changing the metal", "Core levels after adsorption of HfCp2Cl2 on the metals, nitrides and oxides that meet in selective deposition, changing the surface", "Core levels after adsorption of HfCp2Cl2 on Ru(0001), changing how the surface is ended"], "slab": "The slab was cut from the bulk crystal, with 4 atomic layers. The lowest 2 are held at the bulk's places. Here its cell has 64 Ru, Hf, 10 C, 10 H and 2 Cl in all, on 1.01 nm², which makes 0.99 of the added species per nm².", "definition": "A binding energy is the energy that takes one electron out of that atom's core shell, with the other electrons relaxed and the nuclei held, as in the main line of an X-ray photoelectron spectrum (XPS). It counts from the Fermi level. For a shift from a gas, the clean face's work function is added. A shift is this line less the other, so that a positive one is a higher binding energy. Its initial-state part is the change in the depth of the shell's Kohn–Sham level without a hole, and its final-state part is the rest, which is negative where the hole is better screened. Satellites, multiplets and vibrations are left out.", "method": "Plane-wave PAW DFT in VASP 6.6.1, in r²SCAN, RPBE and PBEsol, all on that one structure, with a cutoff of 450 eV, real-space projectors, Gaussian smearing of 0.15 eV, a shifted 3×3 mesh, and the Coulomb kernel cut off across the vacuum. The PAW files are Ru, Hf_sv_GW, C, H and Cl_GW. Each energy is the difference of two self-consistent total energies, with and without the hole (ΔSCF). The hole is spherical and has no spin, and the rest of the core is frozen. The runs have no spin. The electron goes to the Fermi level. Our own classical correction, for a charge and its mirror image with the calculated dipole, takes out the repulsion of the hole's periodic images. Charges are Bader's, from critic2, and count the hole's own. They're only a rough guide to a shift, since a hole makes its atom's basin swell, and the border between two atoms of one element moves easily. So a species' gain of Bader electrons overstates what the hole draws from the slab, most of all where its atom is bonded to the surface. A bond here is a distance within about 0.4 Å of the sum of two covalent radii.", "scale": "The calculation gives only differences, so each functional is made to match one measured line of each element, which no shift depends on: Hf 4f7/2 at 14.2 eV from the Fermi level in hafnium (as given by the X-Ray Data Booklet); Cl 2p3/2 at 207.39 eV in HCl gas (as given by Beach, 1985); C 1s at 290.84 eV in CH4 gas (as given by Wang and Chong, 2025); Ru 3d5/2 at 280 eV from the Fermi level in ruthenium (as given by the X-Ray Data Booklet).", "known_errors": "Our lab check was on faces of metals, clean and with atoms or small molecules. r²SCAN missed 19 measured shifts of the substrate's own top atoms by 0.07 eV on average, or 20% of their mean size (RPBE by 0.06 eV and PBEsol by 0.06 eV), and by 0.1 at most, and had the right sign in 15 of the 15 of 0.2 eV or more. It missed 34 binding energies by 0.20 eV on average, or 0.05% (RPBE by 0.26 eV and PBEsol by 0.27 eV), and by 0.7 at most. In a change of those from one species or surface to another it missed by 0.29 eV, or 23% of the changes' mean size. That met our own marks. It had no case like this one, with such a species on this sort of substrate, so these values' errors may be larger. A transition metal's own line in a compound is less sure: r²SCAN missed 6 measured shifts of Ti, Cr, Fe and Co between gases by 0.45 eV on average, or 18% (HSE06 by 0.30 eV). The scale of Hf is set in a metallic crystal, and carries over to other materials less well. On such scales r²SCAN's binding energies of gases were off from measurements by -0.1 to +0.1 eV for Sn, -1.2 to -0.3 eV for Ti, -1.1 to -0.3 eV for Cr, +0.3 to +0.4 eV for Fe and +0.2 to +0.9 eV for Co (at most 0.3%), and no other element was tested. A distance between such a line and another element's has that error too, and shifts between like compounds should be surer. On the molecules by which we chose the PAW files, r²SCAN's shifts differed on average from those of all-electron PySCF, whose whole core relaxes, by 0.04 eV for Hf (2%; 3 molecules; 0.25 eV in the final-state part alone), 0.09 eV for Cl (3%; 7 molecules; 0.03 eV in the final-state part alone), 0.05 eV for C (1%; 10 molecules; 0.03 eV in the final-state part alone) and 0.34 eV for Ru (5%; 3 molecules; 0.07 eV in the final-state part alone). In tests on Al, Cu or Ru, a line moved by 0.02 eV on average and 0.07 at most with the holes twice as far apart, at the same coverage (6 holes, in PBEsol); by 0.01 eV on average and 0.02 at most with a finer k-mesh (6 holes, in PBEsol); by 0.04 eV on average and 0.14 at most with a cutoff of 600 eV and exact projectors (6 holes, in r²SCAN). At the top of a tall species the holes' distance moved one by 0.11 eV. No thicker slab of a metal was tested. No shift of a surface species from a free molecule was checked against measurements, and such a one also has the error of the face's vacuum level. The lines are for this coverage, and include the field of the species in the other cells. In three PBEsol tests outside metals, a quarter of the coverage moved a line by 0.14 to 0.37 eV, or 14 to 27% of the species' change to the vacuum level. A line also depends on its structure: bonds 0.02 Å shorter moved one molecule's Hf 4f by 0.22 eV.", "doubts_on_the_structure": ["It counts as whole, but has 4 Hf–C bonds stretched by over 18%, and so has gone part of the way to a reaction."], "not_calculated": "The lines of 1 further sort of atom in or beside the species.", "substrate": {"about": "Its own lines are of a hole in a supercell of 96 atoms of the bulk crystal, at the slab's calculated lattice. The scales' crystals have lattices of their own, so even a pure metal's line can differ a little from the one that sets its scale.", "binding_energy_eV": {"Ru 3d5/2": {"r²SCAN": 279.99, "RPBE": 280.0, "PBEsol": 279.99}}, "clean_face's_work_function_eV": {"r²SCAN": 5.05, "RPBE": 4.87, "PBEsol": 5.17}, "work_function_with_the_species_in_r²SCAN_eV": 3.84}, "lines": [{"line": "Hf 4f7/2", "atom": "Hf1", "which_is": "Hf in HfCp2Cl2, bonded to H, 6 C and 2 Cl, and to 3 Ru of the surface", "atoms_like_it_with_itself": 1, "bond_lengths_ang": {"H": [2.15], "C": [2.51, 2.52, 2.52, 2.53, 2.55, 2.66], "Cl": [2.56, 2.56], "surface Ru": [2.58, 3.01, 3.22]}, "height_over_the_clean_face's_outermost_heavy_atom_ang": 2.4, "binding_energy_eV": {"r²SCAN": 15.52, "RPBE": 15.4, "PBEsol": 15.32}, "shifts": [{"from": "free HfCp2Cl2's Hf bonded to 2 Cl and 10 C", "eV": {"r²SCAN": -1.65, "RPBE": -1.67, "PBEsol": -1.46}, "initial-state_part_in_r²SCAN_eV": 0.82, "final-state_part_in_r²SCAN_eV": -2.47}], "in_r²SCAN": {"bader_charge_without_and_with_the_hole_e": [1.93, 1.61], "species'_gain_of_bader_electrons_with_the_hole": 1.11, "correction_for_the_hole's_images_already_included_eV": 0.0}}, {"line": "Cl 2p3/2", "atom": "Cl2", "which_is": "Cl in HfCp2Cl2, bonded to Hf, and to Ru of the surface", "atoms_like_it_with_itself": 2, "bond_lengths_ang": {"Hf": [2.56], "surface Ru": [2.46]}, "height_over_the_clean_face's_outermost_heavy_atom_ang": 2.4, "binding_energy_eV": {"r²SCAN": 198.76, "RPBE": 198.79, "PBEsol": 198.83}, "shifts": [{"from": "free HfCp2Cl2's Cl bonded to Hf", "eV": {"r²SCAN": -0.38, "RPBE": -0.48, "PBEsol": -0.27}, "initial-state_part_in_r²SCAN_eV": 2.04, "final-state_part_in_r²SCAN_eV": -2.42}], "in_r²SCAN": {"bader_charge_without_and_with_the_hole_e": [-0.61, -0.05], "species'_gain_of_bader_electrons_with_the_hole": 0.65, "range_of_the_like_atoms'_initial-state_shifts_from_this_one_eV": [0.0, 0.12], "correction_for_the_hole's_images_already_included_eV": -0.01}}, {"line": "C 1s", "atom": "C3", "which_is": "C in HfCp2Cl2, bonded to H and 2 C, and to Ru of the surface", "atoms_like_it_with_itself": 4, "bond_lengths_ang": {"H": [1.08], "C": [1.43, 1.45], "surface Ru": [2.18]}, "height_over_the_clean_face's_outermost_heavy_atom_ang": 2.2, "binding_energy_eV": {"r²SCAN": 284.18, "RPBE": 284.19, "PBEsol": 284.28}, "shifts": [{"from": "free HfCp2Cl2's C bonded to H, 2 C and Hf", "eV": {"r²SCAN": -1.31, "RPBE": -1.37, "PBEsol": -1.16}, "initial-state_part_in_r²SCAN_eV": 1.21, "final-state_part_in_r²SCAN_eV": -2.52}], "in_r²SCAN": {"bader_charge_without_and_with_the_hole_e": [-0.12, -1.22], "species'_gain_of_bader_electrons_with_the_hole": 0.88, "range_of_the_like_atoms'_initial-state_shifts_from_this_one_eV": [-0.29, 0.29], "correction_for_the_hole's_images_already_included_eV": 0.0}}, {"line": "C 1s", "atom": "C4", "which_is": "C in HfCp2Cl2, bonded to H, 2 C and Hf, and to Ru of the surface", "atoms_like_it_with_itself": 1, "bond_lengths_ang": {"H": [1.13], "C": [1.49, 1.5], "Hf": [2.66], "surface Ru": [2.21]}, "height_over_the_clean_face's_outermost_heavy_atom_ang": 2.2, "binding_energy_eV": {"r²SCAN": 284.34, "RPBE": 284.38, "PBEsol": 284.49}, "shifts": [{"from": "free HfCp2Cl2's C bonded to H, 2 C and Hf", "eV": {"r²SCAN": -1.15, "RPBE": -1.19, "PBEsol": -0.95}, "initial-state_part_in_r²SCAN_eV": 1.45, "final-state_part_in_r²SCAN_eV": -2.6}], "in_r²SCAN": {"bader_charge_without_and_with_the_hole_e": [-0.19, -1.08], "species'_gain_of_bader_electrons_with_the_hole": 0.93, "correction_for_the_hole's_images_already_included_eV": 0.0}}, {"line": "C 1s", "atom": "C5", "which_is": "C in HfCp2Cl2, bonded to H, 2 C and Hf", "atoms_like_it_with_itself": 5, "bond_lengths_ang": {"H": [1.08], "C": [1.41, 1.41], "Hf": [2.55]}, "height_over_the_clean_face's_outermost_heavy_atom_ang": 3.2, "binding_energy_eV": {"r²SCAN": 284.45, "RPBE": 284.42, "PBEsol": 284.45}, "shifts": [{"from": "free HfCp2Cl2's C bonded to H, 2 C and Hf", "eV": {"r²SCAN": -1.04, "RPBE": -1.14, "PBEsol": -0.99}, "initial-state_part_in_r²SCAN_eV": 0.92, "final-state_part_in_r²SCAN_eV": -1.96}], "in_r²SCAN": {"bader_charge_without_and_with_the_hole_e": [-0.31, -1.3], "species'_gain_of_bader_electrons_with_the_hole": 0.71, "range_of_the_like_atoms'_initial-state_shifts_from_this_one_eV": [-0.08, 0.06], "correction_for_the_hole's_images_already_included_eV": -0.05}}, {"line": "Ru 3d5/2", "atom": "Ru6", "which_is": "surface Ru bonded to 9 Ru, and to 2 C of the species", "atoms_like_it_with_itself": 2, "bond_lengths_ang": {"Ru": "2.59 to 2.76", "species C": [2.18, 2.25]}, "height_over_the_clean_face's_outermost_heavy_atom_ang": 0.1, "binding_energy_eV": {"r²SCAN": 279.72, "RPBE": 279.74, "PBEsol": 279.75}, "shifts": [{"from": "the substrate's own line", "eV": {"r²SCAN": -0.28, "RPBE": -0.25, "PBEsol": -0.25}, "initial-state_part_in_r²SCAN_eV": -0.31, "final-state_part_in_r²SCAN_eV": 0.03}], "in_r²SCAN": {"bader_charge_without_and_with_the_hole_e": [0.09, -0.21], "correction_for_the_hole's_images_already_included_eV": 0.0}}, {"line": "Ru 3d5/2", "atom": "Ru7", "which_is": "surface Ru bonded to 9 Ru, and to Cl and Hf of the species", "atoms_like_it_with_itself": 1, "bond_lengths_ang": {"Ru": "2.60 to 2.74", "species Cl": [2.46], "species Hf": [3.22]}, "height_over_the_clean_face's_outermost_heavy_atom_ang": 0.0, "binding_energy_eV": {"r²SCAN": 279.79, "RPBE": 279.8, "PBEsol": 279.82}, "shifts": [{"from": "the substrate's own line", "eV": {"r²SCAN": -0.21, "RPBE": -0.2, "PBEsol": -0.17}, "initial-state_part_in_r²SCAN_eV": -0.16, "final-state_part_in_r²SCAN_eV": -0.05}], "in_r²SCAN": {"bader_charge_without_and_with_the_hole_e": [0.04, -0.23], "correction_for_the_hole's_images_already_included_eV": 0.0}}, {"line": "Ru 3d5/2", "atom": "Ru8", "which_is": "surface Ru bonded to 9 Ru, and to C and Hf of the species", "atoms_like_it_with_itself": 1, "bond_lengths_ang": {"Ru": "2.63 to 2.76", "species C": [2.21], "species Hf": [3.01]}, "height_over_the_clean_face's_outermost_heavy_atom_ang": 0.1, "binding_energy_eV": {"r²SCAN": 279.65, "RPBE": 279.69, "PBEsol": 279.69}, "shifts": [{"from": "the substrate's own line", "eV": {"r²SCAN": -0.34, "RPBE": -0.31, "PBEsol": -0.3}, "initial-state_part_in_r²SCAN_eV": -0.33, "final-state_part_in_r²SCAN_eV": -0.01}], "in_r²SCAN": {"bader_charge_without_and_with_the_hole_e": [0.02, -0.26], "correction_for_the_hole's_images_already_included_eV": 0.0}}, {"line": "Ru 3d5/2", "atom": "Ru9", "which_is": "surface Ru bonded to 9 Ru, and to Hf of the species", "atoms_like_it_with_itself": 1, "bond_lengths_ang": {"Ru": "2.54 to 2.74", "species Hf": [2.58]}, "height_over_the_clean_face's_outermost_heavy_atom_ang": 0.0, "binding_energy_eV": {"r²SCAN": 279.56, "RPBE": 279.57, "PBEsol": 279.57}, "shifts": [{"from": "the substrate's own line", "eV": {"r²SCAN": -0.44, "RPBE": -0.43, "PBEsol": -0.43}, "initial-state_part_in_r²SCAN_eV": -0.49, "final-state_part_in_r²SCAN_eV": 0.05}], "in_r²SCAN": {"bader_charge_without_and_with_the_hole_e": [-0.36, -0.62], "correction_for_the_hole's_images_already_included_eV": 0.0}}], "agreement_of_the_functionals": {"shifts_whose_sign_they_agree_on": 9, "shifts_whose_sign_they_disagree_on": 0, "their_mean_span": "0.13 eV, or 17% of the shifts' mean size"}, "clean_face's_top_atoms'_binding_energies_in_r²SCAN_eV": ["Ru bonded to 9 Ru, 0.0 Å deep: 279.65", "Ru bonded to 12 Ru, 2.0 Å deep: 280.16"], "structure": {"about": "In Å, with z along the outward normal. The atoms with lines are numbered, and the rest of the species and the slab's nearest atoms follow.", "cell_ang": [[10.788, 0.0, 0.0], [-5.394, 9.343, 0.0], [0.0, 0.0, 22.0]], "atoms": ["Hf1 0.00 0.00 0.00", "Cl2 2.25 -1.23 0.05", "C3 3.05 3.96 -0.23", "C4 1.87 1.88 -0.24", "C5 -1.75 -1.65 0.85", "Ru6 2.47 3.93 -2.33", "Ru7 -1.55 1.58 -2.34", "Ru8 1.18 1.53 -2.31", "Ru9 -0.23 -0.82 -2.44", "C -0.93 -0.11 2.33", "C -2.02 -0.41 1.47", "C -0.49 -2.10 1.30", "C 0.01 -1.16 2.23", "H -0.84 0.78 2.95", "H -2.89 0.20 1.31", "H -2.41 -2.14 0.15", "H 0.01 -3.00 0.98", "H 0.95 -1.22 2.75", "C 1.75 3.37 -0.28", "C 4.03 2.88 -0.26", "C 3.35 1.62 -0.23", "H 0.86 3.88 0.07", "H 3.27 4.94 0.16", "H 5.06 3.01 0.07", "H 3.77 0.76 0.26", "H 1.38 1.49 0.71", "Cl -1.34 2.19 0.03", "Ru 3.88 1.56 -2.32", "Ru 2.50 -0.82 -2.37", "Ru -1.54 0.00 -4.46", "Ru -0.19 -2.35 -4.48", "Ru 1.16 0.00 -4.45", "Ru 1.16 4.67 -4.44", "Ru -2.88 2.33 -4.44", "Ru -0.18 2.32 -4.44", "Ru 5.22 3.90 -2.39", "Ru -1.52 -3.10 -2.42", "Ru 3.86 4.66 -4.46", "Ru 2.52 2.33 -4.46", "Ru -0.18 3.93 -2.40", "Ru -2.91 -0.78 -2.40", "Ru -4.23 1.53 -2.41", "Ru -2.90 3.91 -2.41", "Ru 1.14 -3.13 -2.41", "Ru 1.15 6.28 -2.41", "Ru -0.15 8.56 -2.40", "Ru -1.52 6.21 -2.41"]}, "run_times": ["the ground state of a slab in VASP, in PBEsol and then RPBE and then r²SCAN (87 atoms): 1,758 s on 16 vCPUs (AMD EPYC).", "a core hole of a slab in VASP, in PBEsol and then RPBE and then r²SCAN, 9 runs (87 atoms): 1,495 to 2,119 s each on 16 vCPUs (AMD EPYC, Intel Xeon)."]}